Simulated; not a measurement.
{"formula": "Mg2ZnN2", "space_group": "C2/m", "property": "effective masses", "method": {"name": "r²SCAN without spin–orbit coupling or phonons, as the bare bands' conductivity masses, averaged over each edge's carriers at 300 K", "program": "The DFT code and BoltzTraP2 26.3.1", "known_error": "In our tests against HSE06 with spin–orbit coupling, r²SCAN's mean masses were 8% off for the electrons of 12 semiconductors and 13% off for the holes of nine, which were mostly too light."}, "notes": ["A carrier's mass is the harmonic mean over directions.", "The distance to the next band is the least at one k-point, among the states within 0.1 eV of the edge.", "Coordinates of k are in the reciprocal axes of the conventional cell."], "caution": "Some of these results are doubtful; see the notes after them.", "values": {"electron_mass_mₑ": 0.23, "electron_masses_by_direction_mₑ": {"at 15° from the normal to the bc plane": 0.18, "at 15° from c": 0.24, "along b": 0.29}, "electron_density_of_states_mass_mₑ": 0.23, "effective_density_of_conduction_states_at_300_K_per_cm3": 2.7e+18, "conduction_bottom_at": "Γ", "distance_to_the_next_conduction_band_eV": 2.66, "hole_mass_mₑ": 2.1, "hole_masses_by_direction_mₑ": {"at 9° from a": 1.2, "at 9° from the normal to the ab plane": 2.3, "along b": 5.4}, "hole_density_of_states_mass_mₑ": 8.5, "effective_density_of_valence_states_at_300_K_per_cm3": 6.2e+20, "valence_top_at": "near k = (0.27, 0.35, −0.39)", "distance_to_the_next_valence_band_eV": 0.61}, "structure": {"cell": {"a": 11.135, "b": 3.872, "c": 7.379, "beta": 123.53}, "sites": [["Mg", "4i", 0.0535, 0, 0.2299], ["Mg", "4i", 0.3368, 0, 0.999], ["Zn", "4i", 0.3595, 0, 0.3826], ["N", "4i", 0.18, 0, 0.0995], ["N", "4i", 0.476, 0, 0.6911]], "relaxed_in": "r²SCAN", "starting_structure": "a calculated one from the Alexandria database"}, "ground_state": {"method": "r²SCAN", "program": "dft", "energy_above_hull_meV_per_atom": 67, "magnetic_order": "none"}, "notes_on_the_results": {"notes": ["HSE06 puts the valence top at Γ, so the holes' masses may differ from these.", "The remaining notes are on the crystal's structure and ground state.", "The crystal lies 67 meV per atom above another structure of this formula, one from our own calculations in space group I4/mmm.", "At its size, the gap in r²SCAN is typically 20 to 40% too narrow, by our tests, and can be under half the real one."]}, "run_times": {"this_property": ["r²SCAN single point with band energies (10 atoms, 72 k-points, bands at 119 k-points): 12 s on 4 vCPUs (AMD EPYC).", "r²SCAN single point with band energies, 4 runs (10 atoms, 72 k-points): from 7 s (bands at 286 k-points) to 10 s (bands at 320 k-points) on 16 vCPUs (AMD EPYC), summing to 31 s.", "BoltzTraP2, band interpolation and Boltzmann transport (10 atoms, 2 bands, 632 irreducible k-points): 9 s on 4 vCPUs (Intel Xeon).", "Together these used 9.7 vCPU-minutes."]}}